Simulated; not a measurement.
{"formula": "BaSrCa2In2", "space_group": "P-3m1", "property": "magnetic ground state among collinear orders", "method": {"name": "r²SCAN", "program": "dft", "known_error": "On metals with no moment on V to Ni or in an f shell in our tests, it told rightly whether a magnet has a net moment or is an antiferromagnet in 4 of 7, gave moments to 7 of 18 that have no magnetic order, and made weak magnets' moments several times too large. Its competing phases and elements may have used any of our builds. Put on one zero, their energies agreed within 0.13 meV per atom in nine of ten, but about one magnetic run in fifty ended in another state."}, "notes": ["The moments are spins alone, and a site's is that within a sphere whose radius is about 0.4 of its atom's shortest bond."], "caution": "Some of these results are doubtful; see the notes after them.", "values": {"magnetic_order": "ferromagnetic", "kind_of_order_is_decided_in_this_method": false, "net_moment_μB_per_formula_unit": 1.57, "magnetisation_T": 0.082, "site_moments_μB": {"Ba": 0.13, "Sr": 0.09, "Ca": 0.07, "In": 0.16}, "spin_polarisation_at_fermi_level_percent": -39, "list_of_orders": [{"order": "parallel spins", "energy_meV_per_magnetic_atom": 0}, {"order": "no moments", "energy_meV_per_magnetic_atom": 13.7}]}, "structure": {"cell": {"a": 5.684, "c": 7.98}, "sites": [["Ba", "1a", 0, 0, 0], ["Sr", "1b", 0, 0, 0.5], ["Ca", "2d", "1/3", "2/3", 0.2837], ["In", "2d", "1/3", "2/3", 0.7315]], "relaxed_in": "r²SCAN", "starting_structure": "a calculated one from the Alexandria database"}, "ground_state": {"method": "r²SCAN", "program": "dft", "energy_above_hull_meV_per_atom": 59}, "notes_on_the_results": {"notes": ["By their coarse meshes of k-points, the list's energies can be several meV off.", "The polarisation is averaged over about 0.1 eV, and is negative since it favours the minority spin.", "The magnetic order is undecided, since a rougher run with opposed spins, which are slight within the atomic spheres, ended near or below parallel spins and wasn't followed up. The values are for the lowest of the other states. DFT often gives a metal weak moments that the real one lacks, so this one's may not be real.", "No state is clearly lower than this one, of those found from nine collinear starts. The list's distances and energies, per Ba or Sr or In atom, are from rougher runs with fewer k-points, on the structure relaxed from parallel spins. With the two compared states relaxed and with the full k-points, the best other state lies 7.6 meV per Ba or Sr or In atom higher. One rougher run, whose opposed spins are slight within the atomic spheres, ended 0.1 meV per Ba or Sr or In atom below parallel spins, and isn't counted among the other states. So parallel spins may lead by less or not at all."]}}